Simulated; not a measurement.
{"formula": "La4CoRu", "space_group": "P2_1/c", "property": "optical response and colour of a metal", "method": {"name": "r²SCAN", "program": "dft", "known_error": "In our tests on 21 metals, its reflectance near 633 nm missed the measured one by 4 percentage points in the median, but by 19 to 28 in copper, TiN and AuAl₂, and in an earlier test by 38 in VN."}, "notes": ["The spectrum is that of independent particles, without local fields or spin–orbit coupling. The free electrons' damping isn't calculated, but taken as 0.1 eV. The transitions between bands are smeared by 0.1 eV, and their lifetimes, which would smooth peaks and dips, are left out.", "A reflectance is a flat surface's at normal incidence, and the colour is that of its mirror reflection in daylight. They and ε are means over polarisations. The film is free-standing and has that mean ε, and the sunlight is AM1.5G. The sphere is far smaller than the wavelength, and a value for a range is a mean over photon energy. The dip is the lowest clear local minimum from 390 to 750 nm, and its place is only rough.", "r²SCAN misplaces the f levels of La, so the transitions from or to them are unreliable.", "The lowest plasmon is taken as the first energy at which ε₁ rises through zero with an ε₂ under 2, or under 5 if that zero is sharp. The strongest peak of energy loss can lie far higher. Over 8 eV ε₁ often grazes zero, so the plasmon can be many eV wide, and another zero could have counted. Its energy hasn't been tested against measurement.", "The remaining notes are on the crystal's structure and ground state.", "r²SCAN puts the magnetic metals Cr, Fe and Co too low in energy beside many of their compounds, so one that has been made can seem unstable, most of all where that element is among its competing phases."], "values": {"unscreened_plasma_energy_of_free_electrons_eV": 2.17, "least_unscreened_plasma_energy_over_polarisations_eV": 1.7, "polarisation_of_plasmon_and_onset": "in the direction in which the crystal conducts best", "lowest_plasmon_eV": 10.51, "interband_onset_eV": null, "reflectance_percent": {"450 nm": 53, "550 nm": 55, "633 nm": 58, "650 nm": 58}, "permittivity_at_633_nm": {"ε1": -2.7, "ε2": 23}, "dip_in_reflectance": {"wavelength_nm": 430, "reflectance_percent": 53}, "interband_ε2": {"0.5 eV": 31, "0.75 eV": 32, "1 eV": 35, "1.25 eV": 42, "1.5 eV": 33, "2 eV": 22, "3 eV": 15, "5 eV": 4.8}, "plasmonic_quality_−ε1/ε2_at_633_nm": 0.12, "colour_CIELAB": {"L*": 79, "a*": 1, "b*": 2, "C*": 2}, "sunlight_absorbed_by_an_opaque_piece_percent": 42, "daylight_through_a_10_nm_film_percent": 22, "width_of_hyperbolic_range_eV": 0.0, "absorption_of_a_small_sphere_in_water_um2_per_um3": {"400 to 700 nm": 15, "700 to 1350 nm": 3.9}, "mean_interband_ε2_from_800_to_2500_nm": 35}, "structure": {"cell": {"a": 7.911, "b": 6.633, "c": 7.892, "beta": 115.65}, "sites": [["La", "4e", 0.1588, 0.2141, 0.3206], ["La", "4e", 0.3336, 0.7107, 0.6513], ["Co", "2a", 0, 0, 0], ["Ru", "2d", 0.5, 0, 0.5]], "relaxed_in": "r²SCAN", "starting_structure": "a calculated one from the Alexandria database"}, "ground_state": {"method": "r²SCAN", "program": "dft", "energy_above_hull_meV_per_atom": 74, "magnetic_order": "none"}, "notes_on_the_results": {"notes": ["The free electrons' plasma energy is 2.17 eV (2.8 at 57° from c, 1.9 at 31° from a and 1.7 along b). The plasmon is given for light polarised in the direction in which the crystal conducts best. That polarisation's ε₁ first rises through zero at 0.40 eV, but with an ε₂ of 55 that is too damped to count as a plasmon. The lowest zero that is sharp, or has little loss, is the plasmon at 10.51 eV.", "Up to 8 eV, the mean ε₂ of the transitions between bands has a local peak of 42 at 1.2 eV. For light polarised in the direction in which the crystal conducts best, the ε₂ of the transitions between bands is already over 1 at 0.3 eV, the lowest energy that is looked at, so no onset is given. A clear window, in which it stays under 1 just above the plasmon, is looked for only where the plasmon lies under 5 eV.", "At 633 nm, by axis, ε is −5.1 + 28i along b, −3.3 + 21i at 24° from a and 0.21 + 19i at 49° from c. Depending on the polarisation, the reflectance runs from 53 to 62%, a contrast of 9 points.", "The absorption of a small sphere of it in water has no strong, clear peak between 0.5 and 5 eV, but rises to 107 μm² per μm³ by 5 eV. The sphere's plasmon needs ε₁ near −3.5 and a small ε₂.", "From 2.40 eV to 3.23 eV, ε₁ is negative for one polarisation and positive for another, and that is the widest of several such stretches. But to count as hyperbolic it has to be larger in size than ε₂ in both, and no such range is 0.05 eV wide. Within that stretch it comes nearest at 3.08 eV, where ε is −5.1 + 15i at 28° from c and 1.4 + 16i at 53° from a."]}, "run_times": {"this_property": ["r²SCAN single point with independent-particle optics (12 atoms, 160 k-points, 80-point k-mesh for the optics, 296 bands, k·p interpolation between the k-points): 86 s on 16 vCPUs (AMD EPYC)."]}}